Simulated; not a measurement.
{"formula": "NiTe2", "space_group": "P-3m1", "property": "sound speeds, the Debye temperature, and rough estimates of the thermal conductivity", "method": {"name": "Christoffel's equation for sound, starting from the crystal as relaxed in vdW-DF2", "program": "VASP 6.6.1", "run_in": "vdW-DF2", "by_quantity": ["Debye temperature, longitudinal speed of sound, transverse speed of sound: vdW-DF2, from the elastic constants"], "in_general": "The elastic constants, from strained cells in the ground state's own method, give the speeds and the Debye temperature. Cahill's model gives the conductivity of a glass, and Slack's formula a rough one for the crystal, with no scattering calculated and the anharmonicity guessed from Poisson's ratio. In our test on 51 measured crystals, with r²SCAN's elastic constants, Slack's was typically off by a factor of 2.6, either way. The ground state's own program gives the stresses. Our own scripts fit the elastic constants to them, and apply the published formulas."}, "structure": {"cell": {"a": 4.019, "c": 5.783}, "sites": [["Ni", "1a", 0, 0, 0], ["Te", "2d", "1/3", "2/3", 0.2371]], "relaxed_in": "vdW-DF2", "starting_structure": "a measured one from the Crystallography Open Database"}, "values": {"longitudinal_sound_speed_of_a_polycrystal_in_km/s": 2.84, "shear_sound_speed_of_a_polycrystal_in_km/s": 1.41, "Debye_mean_of_the_sound_speeds_in_km/s": 1.41, "highest_sound_speed_in_any_direction_in_km/s": 3.74, "lowest_sound_speed_in_any_direction_in_km/s": 0.83, "acoustic_impedance_of_a_polycrystal_in_MRayl": 18.3, "Debye_temperature_from_the_elastic_constants_in_K": 140, "least_lattice_thermal_conductivity_at_300_K_by_Cahill's_model_in_W/(m_K)": 0.34, "lattice_thermal_conductivity_at_300_K_by_Slack's_formula_in_W/(m_K)": null}, "notes_on_the_results": {"notes": ["Sound, from the elastic constants by VASP's vdW-DF2: in a polycrystal 2.84 km/s lengthwise and 1.41 in shear, from a bulk modulus of 34.8 GPa, a shear modulus of 12.8 GPa and a density of 6.44 g/cm³. Its acoustic impedance is 18.3 MRayl.", "The three waves' speeds in km/s are 3.73, 2.16 and 0.83 along a; 2.24, 0.89 and 0.89 along c. Over all directions they range from 0.83 to 3.74.", "Debye temperature: 140 K, from a mean speed of 1.41 km/s, which is over the single crystal's directions and weights the slowest waves most.", "Cahill's model gives 0.34 W/(m K) at 300 K for the conductivity that its lattice would have as a glass, which is roughly the least that it could have.", "In vdW-DF2 it is a metal, whose electrons carry and scatter heat, so Slack's estimate is left out."]}, "run_times": {"this_calculation": ["The learned potential PET-OMat, finite-difference Hessian to precondition DFT's relaxation, 4 runs (3 atoms): 9 to 11 s each on 4 vCPUs (Intel Xeon), summing to 39 s.", "VASP, vdW-DF2 relaxation in a fixed cell for the elastic constants, 4 runs (3 atoms, 4,212 k-points): from 7.7 min (4 steps) to 11 min (5 steps) on 16 vCPUs (AMD EPYC), summing to 37 min.", "Together these used 9.8 vCPU-hours."]}}